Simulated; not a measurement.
{"material": "amorphous Ba₀.₆Zr₀.₄O₁.₄ on GaN", "family": "amorphous insulators on GaN and silicon carbide", "design": {"channel": "GaN", "host": "Ba", "guest": "Zr", "share": 0.4, "nitrogen": 0}, "what": "one periodic stack of amorphous Ba₀.₆Zr₀.₄O₁.₄ and GaN(0001), with two interfaces", "formula": "Ba24Ga120Zr16H18N120O65", "method": "Quenched from the melt with the learned potential PET-MAD, and partly relaxed in r²SCAN with the channel's inner planes held. The barriers use this stack's line-up, HSE06 edges for the channel, and dielectric-dependent PBE0 edges for the vibrating glass. The channel is two mirrored halves, whose backs are capped with hydrogen and face each other across a gap.", "check_against_measurements": {"summary": "Barriers for holes were compared with 18 photoemission values from three groups, mostly of simple oxides on GaN. A change of insulator within one group's values was 0.63 eV off, against 1.03 eV for predicting no change, but among the metal oxides alone it was hardly better than predicting no change. Barriers for electrons failed the same check (1.6 eV off, no better than no change), and oxynitrides, the interface's own dipole and the other properties are unchecked.", "properties": {"barrier for holes": {"bar": "missed, with an error in a change of 0.63 eV, where 0.5 was allowed and predicting no change gives 1.03", "least_change_taken_as_resolved": "0.65 eV"}}, "failed": {"barrier for electrons": "an error in a change of 1.63 eV, against a bar of 0.50 and 1.60 for predicting no change"}}, "known_limit": "Against 12 measured cases on GaN and SiC, ten of this method's conduction edges were within about 0.8 eV, as often high as low. MgO's was about 3 eV too low, and that of an oxide of Al and Ti 1.5 eV too high. So a change in the barrier for electrons between insulators was no better than predicting none.", "caveats": ["By our own rule, a cell is partly crystallised if its cations' strongest Bragg peak is over half a perfect crystal's. Glassy ones have 0.15 to 0.4 of it, and some lie between.", "The hybrid's gaps of these glasses can miss those of real films by about 2 eV either way. Silica's is 9.9 eV against a measured 8.9 (Afanas'ev and Stesmans, 2000), and MgO's barriers on GaN are 2.3 eV for holes and 0.1 for electrons, against a measured 1.2 and 2.8 (Supardan and colleagues, 2019)."], "quench_ps": 13.8, "partly_crystallised": false, "strongest_bragg_peak_of_the_cations": 0.49, "barriers_ev": {"electrons": 1.845, "holes": 0.168}, "r2scan_gap_at_one_k_point_ev": 1.724, "largest_force_left_ev_angstrom": 0.139, "structure_from_learned_potential": {"lattice_angstrom": [[9.567, 5.524, 0.0], [-9.567, 5.524, 0.0], [0.0, 0.0, 49.867]], "sites_fractional": [["Ga", 0.0019, 0.5028, 0.5638], ["Ga", 0.1625, 0.8353, 0.5621], ["Ga", 0.9957, 0.9991, 0.5649], ["Ga", 0.1619, 0.3292, 0.5646], ["Ga", 0.3338, 0.6684, 0.5549], ["Ga", 0.3303, 0.1653, 0.555], ["Ga", 0.5046, 0.4976, 0.5654], ["Ga", 0.6618, 0.831, 0.5658], ["Ga", 0.4902, 0.9993, 0.5646], ["Ga", 0.669, 0.3298, 0.5635], ["Ga", 0.8315, 0.6656, 0.554], ["Ga", 0.8311, 0.1648, 0.5655], ["N", 0.1658, 0.6684, 0.5493], ["N", 0.328, 0.9981, 0.548], ["N", 0.1624, 0.1646, 0.5496], ["N", 0.3341, 0.4985, 0.5513], ["N", 0.4996, 0.8368, 0.5497], ["N", 0.5018, 0.3313, 0.5498], ["N", 0.663, 0.6652, 0.5497], ["N", 0.8284, 0.9978, 0.5512], ["N", 0.6631, 0.1606, 0.5507], ["N", 0.8336, 0.4987, 0.5492], ["N", 0.9957, 0.8356, 0.5485], ["N", 0.9979, 0.3332, 0.5507], ["Ga", 0.1645, 0.6664, 0.5097], ["Ga", 0.3337, 0.9985, 0.5094], ["Ga", 0.1638, 0.166, 0.51], ["Ga", 0.3331, 0.4972, 0.5107], ["Ga", 0.5028, 0.8366, 0.5103], ["Ga", 0.5026, 0.3349, 0.5102], ["Ga", 0.6639, 0.6672, 0.5102], ["Ga", 0.8324, 0.0001, 0.5119], ["Ga", 0.6668, 0.1652, 0.5115], ["Ga", 0.8334, 0.4976, 0.5097], ["Ga", 0.0013, 0.8363, 0.5095], ["Ga", 0.9988, 0.3323, 0.5115], ["N", 0.0, 0.5, 0.4977], ["N", 0.1667, 0.8333, 0.4977], ["N", 0.0, 0.0, 0.4977], ["N", 0.1667, 0.3333, 0.4977], ["N", 0.3333, 0.6667, 0.4977], ["N", 0.3333, 0.1667, 0.4977], ["N", 0.5, 0.5, 0.4977], ["N", 0.6667, 0.8333, 0.4977], ["N", 0.5, 0.0, 0.4977], ["N", 0.6667, 0.3333, 0.4977], ["N", 0.8333, 0.6667, 0.4977], ["N", 0.8333, 0.1667, 0.4977], ["Ga", 0.0, 0.5, 0.4585], ["Ga", 0.1667, 0.8333, 0.4585], ["Ga", 0.0, 0.0, 0.4585], ["Ga", 0.1667, 0.3333, 0.4585], ["Ga", 0.3333, 0.6667, 0.4585], ["Ga", 0.3333, 0.1667, 0.4585], ["Ga", 0.5, 0.5, 0.4585], ["Ga", 0.6667, 0.8333, 0.4585], ["Ga", 0.5, 0.0, 0.4585], ["Ga", 0.6667, 0.3333, 0.4585], ["Ga", 0.8333, 0.6667, 0.4585], ["Ga", 0.8333, 0.1667, 0.4585], ["N", 0.1667, 0.6667, 0.4457], ["N", 0.3333, 1.0, 0.4457], ["N", 0.1667, 0.1667, 0.4457], ["N", 0.3333, 0.5, 0.4457], ["N", 0.5, 0.8333, 0.4457], ["N", 0.5, 0.3333, 0.4457], ["N", 0.6667, 0.6667, 0.4457], ["N", 0.8333, 1.0, 0.4457], ["N", 0.6667, 0.1667, 0.4457], ["N", 0.8333, 0.5, 0.4457], ["N", 0.0, 0.8333, 0.4457], ["N", 1.0, 0.3333, 0.4457], ["Ga", 0.1667, 0.6667, 0.4064], ["Ga", 0.3333, 1.0, 0.4064], ["Ga", 0.1667, 0.1667, 0.4064], ["Ga", 0.3333, 0.5, 0.4064], ["Ga", 0.5, 0.8333, 0.4064], ["Ga", 0.5, 0.3333, 0.4064], ["Ga", 0.6667, 0.6667, 0.4064], ["Ga", 0.8333, 1.0, 0.4064], ["Ga", 0.6667, 0.1667, 0.4064], ["Ga", 0.8333, 0.5, 0.4064], ["Ga", 0.0, 0.8333, 0.4064], ["Ga", 1.0, 0.3333, 0.4064], ["N", 0.0, 0.5, 0.3936], ["N", 0.1667, 0.8333, 0.3936], ["N", 0.0, 0.0, 0.3936], ["N", 0.1667, 0.3333, 0.3936], ["N", 0.3333, 0.6667, 0.3936], ["N", 0.3333, 0.1667, 0.3936], ["N", 0.5, 0.5, 0.3936], ["N", 0.6667, 0.8333, 0.3936], ["N", 0.5, 0.0, 0.3936], ["N", 0.6667, 0.3333, 0.3936], ["N", 0.8333, 0.6667, 0.3936], ["N", 0.8333, 0.1667, 0.3936], ["Ga", 0.0, 0.5, 0.3543], ["Ga", 0.1667, 0.8333, 0.3543], ["Ga", 0.0, 0.0, 0.3543], ["Ga", 0.1667, 0.3333, 0.3543], ["Ga", 0.3333, 0.6667, 0.3543], ["Ga", 0.3333, 0.1667, 0.3543], ["Ga", 0.5, 0.5, 0.3543], ["Ga", 0.6667, 0.8333, 0.3543], ["Ga", 0.5, 0.0, 0.3543], ["Ga", 0.6667, 0.3333, 0.3543], ["Ga", 0.8333, 0.6667, 0.3543], ["Ga", 0.8333, 0.1667, 0.3543], ["N", 0.1667, 0.6667, 0.3415], ["N", 0.3333, 1.0, 0.3415], ["N", 0.1667, 0.1667, 0.3415], ["N", 0.3333, 0.5, 0.3415], ["N", 0.5, 0.8333, 0.3415], ["N", 0.5, 0.3333, 0.3415], ["N", 0.6667, 0.6667, 0.3415], ["N", 0.8333, 1.0, 0.3415], ["N", 0.6667, 0.1667, 0.3415], ["N", 0.8333, 0.5, 0.3415], ["N", 0.0, 0.8333, 0.3415], ["N", 1.0, 0.3333, 0.3415], ["H", 0.3333, 1.0, 0.321], ["H", 0.1667, 0.1667, 0.321], ["H", 0.3333, 0.5, 0.321], ["H", 0.5, 0.8333, 0.321], ["H", 0.6667, 0.6667, 0.321], ["H", 0.6667, 0.1667, 0.321], ["H", 0.8333, 0.5, 0.321], ["H", 0.0, 0.8333, 0.321], ["H", 1.0, 0.3333, 0.321], ["Ga", 0.9965, 0.4952, 0.9975], ["Ga", 0.165, 0.8288, 0.0001], ["Ga", 0.0143, 0.0024, 0.9986], ["Ga", 0.1695, 0.3383, 0.9966], ["Ga", 0.3374, 0.6704, 0.9981], ["Ga", 0.3508, 0.1704, 0.0021], ["Ga", 0.5041, 0.502, 0.9977], ["Ga", 0.6696, 0.8381, 0.009], ["Ga", 0.5005, 0.0183, 0.0048], ["Ga", 0.6502, 0.3201, 0.0022], ["Ga", 0.8371, 0.6719, 0.9973], ["Ga", 0.8317, 0.1576, 0.998], ["N", 0.1651, 0.661, 0.0119], ["N", 0.3253, 0.9935, 0.0151], ["N", 0.1783, 0.173, 0.011], ["N", 0.3384, 0.5058, 0.0113], ["N", 0.5019, 0.8434, 0.0121], ["N", 0.501, 0.3425, 0.0156], ["N", 0.6688, 0.6694, 0.0127], ["N", 0.8441, 0.0005, 0.0131], ["N", 0.6766, 0.1692, 0.0148], ["N", 0.8265, 0.4952, 0.0098], ["N", 0.0023, 0.8323, 0.013], ["N", 0.9966, 0.3289, 0.011], ["Ga", 0.166, 0.6654, 0.0513], ["Ga", 0.3306, 0.9987, 0.0536], ["Ga", 0.1684, 0.1685, 0.051], ["Ga", 0.3339, 0.5, 0.0508], ["Ga", 0.4973, 0.8332, 0.053], ["Ga", 0.4999, 0.3348, 0.0534], ["Ga", 0.6668, 0.6634, 0.0524], ["Ga", 0.8379, 0.0033, 0.0528], ["Ga", 0.6697, 0.168, 0.0533], ["Ga", 0.8333, 0.4999, 0.0508], ["Ga", 0.0001, 0.8334, 0.0517], ["Ga", 0.0001, 0.3334, 0.0507], ["N", 0.0, 0.5, 0.0649], ["N", 0.1667, 0.8333, 0.0649], ["N", 0.0, 0.0, 0.0649], ["N", 0.1667, 0.3333, 0.0649], ["N", 0.3333, 0.6667, 0.0649], ["N", 0.3333, 0.1667, 0.0649], ["N", 0.5, 0.5, 0.0649], ["N", 0.6667, 0.8333, 0.0649], ["N", 0.5, 0.0, 0.0649], ["N", 0.6667, 0.3333, 0.0649], ["N", 0.8333, 0.6667, 0.0649], ["N", 0.8333, 0.1667, 0.0649], ["Ga", 0.0, 0.5, 0.1042], ["Ga", 0.1667, 0.8333, 0.1042], ["Ga", 0.0, 0.0, 0.1042], ["Ga", 0.1667, 0.3333, 0.1042], ["Ga", 0.3333, 0.6667, 0.1042], ["Ga", 0.3333, 0.1667, 0.1042], ["Ga", 0.5, 0.5, 0.1042], ["Ga", 0.6667, 0.8333, 0.1042], ["Ga", 0.5, 0.0, 0.1042], ["Ga", 0.6667, 0.3333, 0.1042], ["Ga", 0.8333, 0.6667, 0.1042], ["Ga", 0.8333, 0.1667, 0.1042], ["N", 0.1667, 0.6667, 0.117], ["N", 0.3333, 1.0, 0.117], ["N", 0.1667, 0.1667, 0.117], ["N", 0.3333, 0.5, 0.117], ["N", 0.5, 0.8333, 0.117], ["N", 0.5, 0.3333, 0.117], ["N", 0.6667, 0.6667, 0.117], ["N", 0.8333, 1.0, 0.117], ["N", 0.6667, 0.1667, 0.117], ["N", 0.8333, 0.5, 0.117], ["N", 0.0, 0.8333, 0.117], ["N", 1.0, 0.3333, 0.117], ["Ga", 0.1667, 0.6667, 0.1562], ["Ga", 0.3333, 1.0, 0.1562], ["Ga", 0.1667, 0.1667, 0.1562], ["Ga", 0.3333, 0.5, 0.1562], ["Ga", 0.5, 0.8333, 0.1562], ["Ga", 0.5, 0.3333, 0.1562], ["Ga", 0.6667, 0.6667, 0.1562], ["Ga", 0.8333, 1.0, 0.1562], ["Ga", 0.6667, 0.1667, 0.1562], ["Ga", 0.8333, 0.5, 0.1562], ["Ga", 0.0, 0.8333, 0.1562], ["Ga", 1.0, 0.3333, 0.1562], ["N", 0.0, 0.5, 0.1691], ["N", 0.1667, 0.8333, 0.1691], ["N", 0.0, 0.0, 0.1691], ["N", 0.1667, 0.3333, 0.1691], ["N", 0.3333, 0.6667, 0.1691], ["N", 0.3333, 0.1667, 0.1691], ["N", 0.5, 0.5, 0.1691], ["N", 0.6667, 0.8333, 0.1691], ["N", 0.5, 0.0, 0.1691], ["N", 0.6667, 0.3333, 0.1691], ["N", 0.8333, 0.6667, 0.1691], ["N", 0.8333, 0.1667, 0.1691], ["Ga", 0.0, 0.5, 0.2083], ["Ga", 0.1667, 0.8333, 0.2083], ["Ga", 0.0, 0.0, 0.2083], ["Ga", 0.1667, 0.3333, 0.2083], ["Ga", 0.3333, 0.6667, 0.2083], ["Ga", 0.3333, 0.1667, 0.2083], ["Ga", 0.5, 0.5, 0.2083], ["Ga", 0.6667, 0.8333, 0.2083], ["Ga", 0.5, 0.0, 0.2083], ["Ga", 0.6667, 0.3333, 0.2083], ["Ga", 0.8333, 0.6667, 0.2083], ["Ga", 0.8333, 0.1667, 0.2083], ["N", 0.1667, 0.6667, 0.2212], ["N", 0.3333, 1.0, 0.2212], ["N", 0.1667, 0.1667, 0.2212], ["N", 0.3333, 0.5, 0.2212], ["N", 0.5, 0.8333, 0.2212], ["N", 0.5, 0.3333, 0.2212], ["N", 0.6667, 0.6667, 0.2212], ["N", 0.8333, 1.0, 0.2212], ["N", 0.6667, 0.1667, 0.2212], ["N", 0.8333, 0.5, 0.2212], ["N", 0.0, 0.8333, 0.2212], ["N", 1.0, 0.3333, 0.2212], ["H", 0.3333, 1.0, 0.2416], ["H", 0.1667, 0.1667, 0.2416], ["H", 0.3333, 0.5, 0.2416], ["H", 0.5, 0.8333, 0.2416], ["H", 0.6667, 0.6667, 0.2416], ["H", 0.6667, 0.1667, 0.2416], ["H", 0.8333, 0.5, 0.2416], ["H", 0.0, 0.8333, 0.2416], ["H", 1.0, 0.3333, 0.2416], ["O", 0.8303, 0.7416, 0.8191], ["Zr", 0.3054, 0.3053, 0.6837], ["O", 0.2661, 0.0921, 0.9159], ["O", 0.7793, 0.093, 0.9635], ["Ba", 0.5155, 0.2966, 0.6322], ["O", 0.502, 0.0373, 0.835], ["Ba", 0.2065, 0.1285, 0.7569], ["Ba", 0.0873, 0.0632, 0.8698], ["O", 0.9389, 0.5775, 0.7239], ["O", 0.2834, 0.4043, 0.8381], ["O", 0.0901, 0.4449, 0.7469], ["Zr", 0.4132, 0.0371, 0.6924], ["O", 0.2049, 0.5826, 0.9048], ["O", 0.3568, 0.632, 0.7715], ["O", 0.0043, 0.5149, 0.9596], ["O", 0.7707, 0.3745, 0.6545], ["Ba", 0.7733, 0.1894, 0.8305], ["Ba", 0.4849, 0.8113, 0.8083], ["Ba", 0.6909, 0.4875, 0.6988], ["Zr", 0.8999, 0.4276, 0.7502], ["O", 0.3167, 0.6419, 0.7128], ["O", 0.853, 0.7066, 0.9618], ["O", 0.1104, 0.9878, 0.8058], ["O", 0.6764, 0.3795, 0.7542], ["Ba", 0.1279, 0.4122, 0.7971], ["O", 0.0239, 0.4303, 0.8473], ["Ba", 0.6009, 0.6209, 0.8597], ["Ba", 0.9503, 0.2846, 0.9292], ["O", 0.5627, 0.4603, 0.8941], ["O", 0.8634, 0.0193, 0.652], ["Ba", 0.4972, 0.1922, 0.8822], ["Zr", 0.9063, 0.9372, 0.8071], ["O", 0.2264, 0.884, 0.7022], ["Ba", 0.3454, 0.5452, 0.6228], ["Ba", 0.996, 0.9156, 0.6872], ["O", 0.2068, 0.8683, 0.8548], ["O", 0.5161, 0.4792, 0.6006], ["O", 0.3385, 0.6707, 0.8568], ["O", 0.4407, 0.2396, 0.6911], ["O", 0.3553, 0.7076, 0.9615], ["Zr", 0.0164, 0.1604, 0.6283], ["Zr", 0.7975, 0.0458, 0.7575], ["O", 0.327, 0.1685, 0.8434], ["O", 0.9883, 0.0079, 0.601], ["Ba", 0.0087, 0.6631, 0.8241], ["O", 0.5338, 0.4843, 0.9628], ["O", 0.1667, 0.1792, 0.6565], ["Zr", 0.1866, 0.4594, 0.8675], ["Zr", 0.3162, 0.9988, 0.8217], ["O", 0.1859, 0.8359, 0.9631], ["Ba", 0.2325, 0.7645, 0.7477], ["O", 0.0085, 0.5227, 0.6], ["O", 0.3114, 0.7454, 0.6409], ["O", 0.782, 0.2161, 0.7402], ["Zr", 0.287, 0.7873, 0.8814], ["Zr", 0.8737, 0.3643, 0.6224], ["Zr", 0.5699, 0.178, 0.7636], ["O", 0.8676, 0.0266, 0.8371], ["Ba", 0.8354, 0.7553, 0.6256], ["O", 0.2653, 0.8311, 0.7983], ["Zr", 0.2456, 0.8728, 0.6292], ["O", 0.6281, 0.799, 0.6009], ["O", 0.8229, 0.9827, 0.7222], ["O", 0.1277, 0.2943, 0.891], ["O", 0.3784, 0.0414, 0.6516], ["O", 0.2202, 0.3055, 0.7186], ["Zr", 0.3815, 0.3208, 0.8157], ["Zr", 0.1802, 0.6615, 0.9419], ["O", 0.571, 0.0034, 0.6863], ["O", 0.9523, 0.8925, 0.9094], ["O", 0.5154, 0.555, 0.7292], ["O", 0.3216, 0.3577, 0.7793], ["Ba", 0.7281, 0.4843, 0.9328], ["O", 0.1625, 0.3137, 0.6004], ["O", 0.7031, 0.2514, 0.9155], ["O", 0.1539, 0.7811, 0.9133], ["O", 0.9234, 0.4679, 0.7891], ["O", 0.7015, 0.3315, 0.599], ["O", 0.1586, 0.3541, 0.9611], ["O", 0.4386, 0.9867, 0.5992], ["Ba", 0.5807, 0.7607, 0.6955], ["O", 0.0716, 0.7946, 0.651], ["O", 0.0049, 0.3285, 0.6464], ["O", 0.1284, 0.8413, 0.5965], ["Ba", 0.6498, 0.5876, 0.7745], ["O", 0.5706, 0.4637, 0.821], ["Zr", 0.1116, 0.9288, 0.9333], ["Ba", 0.605, 0.9686, 0.6318], ["Ba", 0.3332, 0.3559, 0.9291], ["O", 0.0334, 0.0068, 0.962], ["O", 0.4359, 0.0657, 0.7364], ["Ba", 0.5439, 0.0369, 0.9402], ["O", 0.845, 0.1789, 0.603], ["O", 0.9717, 0.125, 0.7784], ["O", 0.4591, 0.9286, 0.8953], ["O", 0.6463, 0.0663, 0.7825], ["O", 0.7693, 0.7123, 0.675], ["O", 0.4241, 0.479, 0.6655], ["O", 0.4214, 0.1681, 0.791], ["Ba", 0.1167, 0.624, 0.6803], ["Ba", 0.776, 0.8594, 0.9435], ["O", 0.7371, 0.8659, 0.7797], ["Zr", 0.3186, 0.5084, 0.7389], ["Ba", 0.8398, 0.1821, 0.6892], ["O", 0.4991, 0.1706, 0.9783]]}, "structure_after_r2scan": {"lattice_angstrom": [[9.567, 5.524, 0.0], [-9.567, 5.524, 0.0], [0.0, 0.0, 49.867]], "sites_fractional": [["Ga", 0.0022, 0.5013, 0.5648], ["Ga", 0.1646, 0.8353, 0.562], ["Ga", 0.9941, 0.9963, 0.5658], ["Ga", 0.1598, 0.3253, 0.5652], ["Ga", 0.335, 0.6692, 0.5562], ["Ga", 0.3312, 0.1633, 0.5564], ["Ga", 0.5034, 0.4973, 0.5666], ["Ga", 0.6603, 0.8321, 0.566], ["Ga", 0.4956, 0.007, 0.5649], ["Ga", 0.6712, 0.3324, 0.5635], ["Ga", 0.8324, 0.6656, 0.5549], ["Ga", 0.8311, 0.165, 0.5653], ["N", 0.1658, 0.6672, 0.5497], ["N", 0.33, 0.9977, 0.5479], ["N", 0.1622, 0.1616, 0.5501], ["N", 0.3328, 0.4975, 0.5518], ["N", 0.499, 0.8394, 0.55], ["N", 0.5015, 0.3315, 0.5502], ["N", 0.6632, 0.6651, 0.5503], ["N", 0.8285, 0.9976, 0.5512], ["N", 0.6673, 0.1655, 0.5501], ["N", 0.8366, 0.5005, 0.5491], ["N", 0.9971, 0.8352, 0.5489], ["N", 0.9984, 0.3325, 0.5508], ["Ga", 0.1646, 0.6661, 0.5103], ["Ga", 0.334, 0.9988, 0.5097], ["Ga", 0.164, 0.1656, 0.5107], ["Ga", 0.3328, 0.4972, 0.5113], ["Ga", 0.5023, 0.8369, 0.5107], ["Ga", 0.5021, 0.3346, 0.5107], ["Ga", 0.6641, 0.6671, 0.5107], ["Ga", 0.8324, 0.0002, 0.5122], ["Ga", 0.6674, 0.166, 0.5115], ["Ga", 0.834, 0.498, 0.5101], ["Ga", 0.0012, 0.8362, 0.51], ["Ga", 0.9989, 0.3324, 0.5118], ["N", 0.0, 0.5, 0.4977], ["N", 0.1667, 0.8333, 0.4977], ["N", 0.0, 0.0, 0.4977], ["N", 0.1667, 0.3333, 0.4977], ["N", 0.3333, 0.6667, 0.4977], ["N", 0.3333, 0.1667, 0.4977], ["N", 0.5, 0.5, 0.4977], ["N", 0.6667, 0.8333, 0.4977], ["N", 0.5, 0.0, 0.4977], ["N", 0.6667, 0.3333, 0.4977], ["N", 0.8333, 0.6667, 0.4977], ["N", 0.8333, 0.1667, 0.4977], ["Ga", 0.0, 0.5, 0.4585], ["Ga", 0.1667, 0.8333, 0.4585], ["Ga", 0.0, 0.0, 0.4585], ["Ga", 0.1667, 0.3333, 0.4585], ["Ga", 0.3333, 0.6667, 0.4585], ["Ga", 0.3333, 0.1667, 0.4585], ["Ga", 0.5, 0.5, 0.4585], ["Ga", 0.6667, 0.8333, 0.4585], ["Ga", 0.5, 0.0, 0.4585], ["Ga", 0.6667, 0.3333, 0.4585], ["Ga", 0.8333, 0.6667, 0.4585], ["Ga", 0.8333, 0.1667, 0.4585], ["N", 0.1667, 0.6667, 0.4457], ["N", 0.3333, 1.0, 0.4457], ["N", 0.1667, 0.1667, 0.4457], ["N", 0.3333, 0.5, 0.4457], ["N", 0.5, 0.8333, 0.4457], ["N", 0.5, 0.3333, 0.4457], ["N", 0.6667, 0.6667, 0.4457], ["N", 0.8333, 1.0, 0.4457], ["N", 0.6667, 0.1667, 0.4457], ["N", 0.8333, 0.5, 0.4457], ["N", 0.0, 0.8333, 0.4457], ["N", 1.0, 0.3333, 0.4457], ["Ga", 0.1667, 0.6667, 0.4064], ["Ga", 0.3333, 1.0, 0.4064], ["Ga", 0.1667, 0.1667, 0.4064], ["Ga", 0.3333, 0.5, 0.4064], ["Ga", 0.5, 0.8333, 0.4064], ["Ga", 0.5, 0.3333, 0.4064], ["Ga", 0.6667, 0.6667, 0.4064], ["Ga", 0.8333, 1.0, 0.4064], ["Ga", 0.6667, 0.1667, 0.4064], ["Ga", 0.8333, 0.5, 0.4064], ["Ga", 0.0, 0.8333, 0.4064], ["Ga", 1.0, 0.3333, 0.4064], ["N", 0.0, 0.5, 0.3936], ["N", 0.1667, 0.8333, 0.3936], ["N", 0.0, 0.0, 0.3936], ["N", 0.1667, 0.3333, 0.3936], ["N", 0.3333, 0.6667, 0.3936], ["N", 0.3333, 0.1667, 0.3936], ["N", 0.5, 0.5, 0.3936], ["N", 0.6667, 0.8333, 0.3936], ["N", 0.5, 0.0, 0.3936], ["N", 0.6667, 0.3333, 0.3936], ["N", 0.8333, 0.6667, 0.3936], ["N", 0.8333, 0.1667, 0.3936], ["Ga", 0.0, 0.5, 0.3543], ["Ga", 0.1667, 0.8333, 0.3543], ["Ga", 0.0, 0.0, 0.3543], ["Ga", 0.1667, 0.3333, 0.3543], ["Ga", 0.3333, 0.6667, 0.3543], ["Ga", 0.3333, 0.1667, 0.3543], ["Ga", 0.5, 0.5, 0.3543], ["Ga", 0.6667, 0.8333, 0.3543], ["Ga", 0.5, 0.0, 0.3543], ["Ga", 0.6667, 0.3333, 0.3543], ["Ga", 0.8333, 0.6667, 0.3543], ["Ga", 0.8333, 0.1667, 0.3543], ["N", 0.1667, 0.6667, 0.3415], ["N", 0.3333, 1.0, 0.3415], ["N", 0.1667, 0.1667, 0.3415], ["N", 0.3333, 0.5, 0.3415], ["N", 0.5, 0.8333, 0.3415], ["N", 0.5, 0.3333, 0.3415], ["N", 0.6667, 0.6667, 0.3415], ["N", 0.8333, 1.0, 0.3415], ["N", 0.6667, 0.1667, 0.3415], ["N", 0.8333, 0.5, 0.3415], ["N", 0.0, 0.8333, 0.3415], ["N", 1.0, 0.3333, 0.3415], ["H", 0.3333, 1.0, 0.321], ["H", 0.1667, 0.1667, 0.321], ["H", 0.3333, 0.5, 0.321], ["H", 0.5, 0.8333, 0.321], ["H", 0.6667, 0.6667, 0.321], ["H", 0.6667, 0.1667, 0.321], ["H", 0.8333, 0.5, 0.321], ["H", 0.0, 0.8333, 0.321], ["H", 1.0, 0.3333, 0.321], ["Ga", 0.9983, 0.4991, 0.997], ["Ga", 0.1646, 0.8303, 0.0005], ["Ga", 0.0156, 0.0025, 0.9983], ["Ga", 0.1684, 0.3364, 0.9964], ["Ga", 0.3356, 0.6685, 0.9984], ["Ga", 0.3508, 0.1696, 0.0013], ["Ga", 0.5008, 0.498, 0.9983], ["Ga", 0.6694, 0.837, 0.0073], ["Ga", 0.5011, 0.0188, 0.0029], ["Ga", 0.6505, 0.3178, 0.0021], ["Ga", 0.8324, 0.6728, 0.998], ["Ga", 0.8305, 0.1581, 0.9976], ["N", 0.1657, 0.6627, 0.0121], ["N", 0.3267, 0.9944, 0.015], ["N", 0.1785, 0.1728, 0.0112], ["N", 0.336, 0.5039, 0.0116], ["N", 0.5017, 0.8428, 0.0114], ["N", 0.5011, 0.3387, 0.0156], ["N", 0.6639, 0.667, 0.0133], ["N", 0.844, 0.0, 0.0124], ["N", 0.676, 0.1678, 0.015], ["N", 0.8265, 0.4961, 0.0096], ["N", 0.0007, 0.832, 0.0131], ["N", 0.9962, 0.3306, 0.0107], ["Ga", 0.166, 0.6656, 0.0513], ["Ga", 0.3312, 0.9992, 0.0532], ["Ga", 0.1689, 0.1686, 0.0508], ["Ga", 0.3334, 0.4997, 0.0508], ["Ga", 0.4977, 0.8337, 0.0523], ["Ga", 0.4997, 0.3343, 0.0533], ["Ga", 0.666, 0.6639, 0.0524], ["Ga", 0.8376, 0.0028, 0.0522], ["Ga", 0.6692, 0.1675, 0.0531], ["Ga", 0.833, 0.4997, 0.0505], ["Ga", 0.0, 0.8335, 0.0517], ["Ga", 0.9997, 0.3335, 0.0503], ["N", 0.0, 0.5, 0.0649], ["N", 0.1667, 0.8333, 0.0649], ["N", 0.0, 0.0, 0.0649], ["N", 0.1667, 0.3333, 0.0649], ["N", 0.3333, 0.6667, 0.0649], ["N", 0.3333, 0.1667, 0.0649], ["N", 0.5, 0.5, 0.0649], ["N", 0.6667, 0.8333, 0.0649], ["N", 0.5, 0.0, 0.0649], ["N", 0.6667, 0.3333, 0.0649], ["N", 0.8333, 0.6667, 0.0649], ["N", 0.8333, 0.1667, 0.0649], ["Ga", 0.0, 0.5, 0.1042], ["Ga", 0.1667, 0.8333, 0.1042], ["Ga", 0.0, 0.0, 0.1042], ["Ga", 0.1667, 0.3333, 0.1042], ["Ga", 0.3333, 0.6667, 0.1042], ["Ga", 0.3333, 0.1667, 0.1042], ["Ga", 0.5, 0.5, 0.1042], ["Ga", 0.6667, 0.8333, 0.1042], ["Ga", 0.5, 0.0, 0.1042], ["Ga", 0.6667, 0.3333, 0.1042], ["Ga", 0.8333, 0.6667, 0.1042], ["Ga", 0.8333, 0.1667, 0.1042], ["N", 0.1667, 0.6667, 0.117], ["N", 0.3333, 1.0, 0.117], ["N", 0.1667, 0.1667, 0.117], ["N", 0.3333, 0.5, 0.117], ["N", 0.5, 0.8333, 0.117], ["N", 0.5, 0.3333, 0.117], ["N", 0.6667, 0.6667, 0.117], ["N", 0.8333, 1.0, 0.117], ["N", 0.6667, 0.1667, 0.117], ["N", 0.8333, 0.5, 0.117], ["N", 0.0, 0.8333, 0.117], ["N", 1.0, 0.3333, 0.117], ["Ga", 0.1667, 0.6667, 0.1562], ["Ga", 0.3333, 1.0, 0.1562], ["Ga", 0.1667, 0.1667, 0.1562], ["Ga", 0.3333, 0.5, 0.1562], ["Ga", 0.5, 0.8333, 0.1562], ["Ga", 0.5, 0.3333, 0.1562], ["Ga", 0.6667, 0.6667, 0.1562], ["Ga", 0.8333, 1.0, 0.1562], ["Ga", 0.6667, 0.1667, 0.1562], ["Ga", 0.8333, 0.5, 0.1562], ["Ga", 0.0, 0.8333, 0.1562], ["Ga", 1.0, 0.3333, 0.1562], ["N", 0.0, 0.5, 0.1691], ["N", 0.1667, 0.8333, 0.1691], ["N", 0.0, 0.0, 0.1691], ["N", 0.1667, 0.3333, 0.1691], ["N", 0.3333, 0.6667, 0.1691], ["N", 0.3333, 0.1667, 0.1691], ["N", 0.5, 0.5, 0.1691], ["N", 0.6667, 0.8333, 0.1691], ["N", 0.5, 0.0, 0.1691], ["N", 0.6667, 0.3333, 0.1691], ["N", 0.8333, 0.6667, 0.1691], ["N", 0.8333, 0.1667, 0.1691], ["Ga", 0.0, 0.5, 0.2083], ["Ga", 0.1667, 0.8333, 0.2083], ["Ga", 0.0, 0.0, 0.2083], ["Ga", 0.1667, 0.3333, 0.2083], ["Ga", 0.3333, 0.6667, 0.2083], ["Ga", 0.3333, 0.1667, 0.2083], ["Ga", 0.5, 0.5, 0.2083], ["Ga", 0.6667, 0.8333, 0.2083], ["Ga", 0.5, 0.0, 0.2083], ["Ga", 0.6667, 0.3333, 0.2083], ["Ga", 0.8333, 0.6667, 0.2083], ["Ga", 0.8333, 0.1667, 0.2083], ["N", 0.1667, 0.6667, 0.2212], ["N", 0.3333, 1.0, 0.2212], ["N", 0.1667, 0.1667, 0.2212], ["N", 0.3333, 0.5, 0.2212], ["N", 0.5, 0.8333, 0.2212], ["N", 0.5, 0.3333, 0.2212], ["N", 0.6667, 0.6667, 0.2212], ["N", 0.8333, 1.0, 0.2212], ["N", 0.6667, 0.1667, 0.2212], ["N", 0.8333, 0.5, 0.2212], ["N", 0.0, 0.8333, 0.2212], ["N", 1.0, 0.3333, 0.2212], ["H", 0.3333, 1.0, 0.2416], ["H", 0.1667, 0.1667, 0.2416], ["H", 0.3333, 0.5, 0.2416], ["H", 0.5, 0.8333, 0.2416], ["H", 0.6667, 0.6667, 0.2416], ["H", 0.6667, 0.1667, 0.2416], ["H", 0.8333, 0.5, 0.2416], ["H", 0.0, 0.8333, 0.2416], ["H", 1.0, 0.3333, 0.2416], ["O", 0.834, 0.7305, 0.8207], ["Zr", 0.2806, 0.2778, 0.6838], ["O", 0.2984, 0.144, 0.9169], ["O", 0.7753, 0.0964, 0.9631], ["Ba", 0.4968, 0.2601, 0.6291], ["O", 0.5071, 0.0564, 0.841], ["Ba", 0.2031, 0.1135, 0.7574], ["Ba", 0.1027, 0.0833, 0.8685], ["O", 0.9003, 0.5418, 0.715], ["O", 0.2146, 0.3611, 0.8354], ["O", 0.0648, 0.4282, 0.7415], ["Zr", 0.3923, 0.0182, 0.6948], ["O", 0.1912, 0.5942, 0.9035], ["O", 0.313, 0.6074, 0.7732], ["O", 0.0088, 0.5299, 0.9594], ["O", 0.7405, 0.3259, 0.6537], ["Ba", 0.7584, 0.1533, 0.8411], ["Ba", 0.4676, 0.7835, 0.8068], ["Ba", 0.6531, 0.4669, 0.697], ["Zr", 0.8855, 0.4303, 0.7464], ["O", 0.3111, 0.6337, 0.715], ["O", 0.8254, 0.7095, 0.9632], ["O", 0.108, 0.986, 0.8105], ["O", 0.6687, 0.3703, 0.7553], ["Ba", 0.0816, 0.3863, 0.7934], ["O", 0.9886, 0.4235, 0.8451], ["Ba", 0.647, 0.676, 0.8596], ["Ba", 0.9488, 0.299, 0.9296], ["O", 0.5907, 0.5046, 0.8954], ["O", 0.8396, 0.0098, 0.6522], ["Ba", 0.5124, 0.2489, 0.8813], ["Zr", 0.9026, 0.9275, 0.8095], ["O", 0.2035, 0.8678, 0.7046], ["Ba", 0.3242, 0.5227, 0.6247], ["Ba", 0.9734, 0.8893, 0.6867], ["O", 0.2275, 0.884, 0.8568], ["O", 0.5111, 0.4774, 0.6018], ["O", 0.3093, 0.6546, 0.853], ["O", 0.4172, 0.2164, 0.6921], ["O", 0.3485, 0.6955, 0.9614], ["Zr", 0.9973, 0.1424, 0.629], ["Zr", 0.7835, 0.0323, 0.7607], ["O", 0.3376, 0.1924, 0.8435], ["O", 0.968, 0.9877, 0.6016], ["Ba", 0.0343, 0.682, 0.824], ["O", 0.5163, 0.4664, 0.9636], ["O", 0.1388, 0.1487, 0.6572], ["Zr", 0.1549, 0.4531, 0.864], ["Zr", 0.3314, 0.0177, 0.8237], ["O", 0.1848, 0.8421, 0.9639], ["Ba", 0.2113, 0.7488, 0.7507], ["O", 0.0145, 0.5148, 0.6009], ["O", 0.3003, 0.7308, 0.6408], ["O", 0.769, 0.2043, 0.7448], ["Zr", 0.3145, 0.7957, 0.8805], ["Zr", 0.8659, 0.3527, 0.6228], ["Zr", 0.5658, 0.1675, 0.7652], ["O", 0.849, 0.9855, 0.8427], ["Ba", 0.7879, 0.727, 0.6256], ["O", 0.2842, 0.857, 0.799], ["Zr", 0.2142, 0.845, 0.6327], ["O", 0.6125, 0.7937, 0.6005], ["O", 0.8042, 0.9681, 0.7251], ["O", 0.1057, 0.3009, 0.8904], ["O", 0.3505, 0.0139, 0.6537], ["O", 0.2132, 0.2921, 0.7196], ["Zr", 0.3586, 0.3314, 0.8146], ["Zr", 0.1884, 0.6789, 0.9413], ["O", 0.5529, 0.9895, 0.6882], ["O", 0.9961, 0.9102, 0.909], ["O", 0.5071, 0.552, 0.7337], ["O", 0.2847, 0.3415, 0.7782], ["Ba", 0.7218, 0.4862, 0.9357], ["O", 0.1519, 0.2946, 0.6007], ["O", 0.7036, 0.2567, 0.9126], ["O", 0.239, 0.8465, 0.9156], ["O", 0.9587, 0.5542, 0.7784], ["O", 0.7108, 0.3524, 0.5987], ["O", 0.1553, 0.3499, 0.961], ["O", 0.4685, 0.0351, 0.5993], ["Ba", 0.5687, 0.7579, 0.6989], ["O", 0.0378, 0.755, 0.652], ["O", 0.0004, 0.3203, 0.647], ["O", 0.1478, 0.8548, 0.5965], ["Ba", 0.668, 0.586, 0.7761], ["O", 0.5245, 0.5093, 0.8204], ["Zr", 0.1546, 0.9688, 0.933], ["Ba", 0.5819, 0.9552, 0.6337], ["Ba", 0.3414, 0.4119, 0.9268], ["O", 0.0487, 0.0131, 0.9621], ["O", 0.4259, 0.0565, 0.7384], ["Ba", 0.542, 0.0379, 0.9347], ["O", 0.8362, 0.1734, 0.6028], ["O", 0.958, 0.109, 0.782], ["O", 0.505, 0.8863, 0.8925], ["O", 0.6315, 0.0491, 0.7858], ["O", 0.738, 0.6976, 0.6738], ["O", 0.4034, 0.453, 0.667], ["O", 0.4257, 0.1841, 0.7923], ["Ba", 0.1082, 0.5941, 0.6833], ["Ba", 0.8059, 0.8866, 0.9389], ["O", 0.7291, 0.8525, 0.7831], ["Zr", 0.3064, 0.4932, 0.7404], ["Ba", 0.8223, 0.1714, 0.6909], ["O", 0.5012, 0.1643, 0.9775]]}, "definitions": "The barrier for holes is the channel's valence edge less the insulator's, and that for electrons is the insulator's conduction edge less the channel's. By our own rule, the glass's valence edge passes over one filled level for every 20 anions, which in oxides usually puts it 0.2 to 0.7 eV under the highest, and with nitrogen can put it further. Its conduction edge passes over up to as many empty levels that are spread over fewer than ten atoms.", "run_times": ["r²SCAN and HSE06 on the channel's crystal (4 atoms): 11 s on 16 vCPUs (Intel Xeon).", "melt, quench and vibrations of the glass with PET-MAD, 6 runs (96 atoms): 1,481 to 2,166 s each on 4 vCPUs (AMD EPYC).", "r²SCAN relaxation of the glass in the DFT code, 6 runs (96 atoms): 141 to 1,249 s each on 16 vCPUs (AMD EPYC, Intel Xeon).", "levels of the glass in the DFT code, once with HSE06 and twice with dielectric-dependent PBE0, 6 runs (96 atoms): 298 to 543 s each on 16 vCPUs (AMD EPYC, Intel Xeon).", "melt and quench of the insulator on the channel with PET-MAD, 10 runs (273 atoms): 632 to 1,555 s each on 16 vCPUs (AMD EPYC, Intel Xeon).", "r²SCAN relaxation of the stack in the DFT code, 10 runs (363 atoms): 518 to 1,378 s each on 16 vCPUs (AMD EPYC, Intel Xeon)."]}